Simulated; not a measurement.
{"material": "amorphous SiO₂/largely crystalline HfO₂ with an oxide layer of 50% Po and 50% Ti", "family": "dipole layers between amorphous silica and largely crystalline hafnia", "design": {"dopant": "Po", "codopant": "Ti", "share": 50}, "added_cations_1e14_per_cm2": {"Po": 3.63, "Ti": 3.63}, "method": "Learned potentials made this structure. NEP89 quenched the two films, and PET-MAD relaxed them, and then, with every mass set to 25 u, melted the middle of the stack at 5000 K, held it at 3200 K for 4.5 ps, cooled it to 1400 K in 9 ps and then to 100 K, and relaxed it. r²SCAN at 500 eV (PAW, Γ point, dipole correction) then relaxed it for up to 12 steps, towards 0.12 eV/Å. Atoms tagged 0 stayed where the potentials put them, and those tagged 2 moved as one body. The undoped stacks' and crystalline oxides' values were calculated beforehand in the DFT code, with the same PAW files. A threshold shift is the vacuum step of a blank, which is the same stack with a layer of HfO₂, less this stack's.", "check_against_measurements": "This method missed its check: for six elements, differences between mean shifts were 0.32 V off, where 0.25 was allowed and predicting no change gives 0.44. That supports a large change's direction, and not its size. The other quantities are unchecked. No measured shift was compared for Po. Measured with Ti alone, in other stacks: about +0.25 V for 1 nm of its oxide (Maeng et al., Applied Physics Letters 96, 082905, 2010).", "limits": "There is no silicon channel, gate metal or fixed charge, and the layer was put at the interface by hand. The potentials have no explicit long-range electrostatics. PET-MAD's energies favour large dipoles more than r²SCAN's do, so it probably exaggerates differences between layers. The slab's free faces can set its gap. The melt's height is fixed by an assumed volume for each oxide, which the added thickness mostly repeats.", "note": "This is one small glass. Its step scatters from glass to glass by 0.6 to 1.2 V, depending on the layer, so only the mean of many is a prediction. A state's shares are as the DFT code divides it among the atoms, and another division would give other shares.", "zero_of_the_shifts": "The blank only adds HfO₂ to HfO₂, which should shift nothing, yet its vacuum step lies 0.26 ± 0.05 V from that of the stack with no layer, for an unknown cause. So the zero of these shifts is unsure by about that much, and those from the blank were mostly more negative than the measured ones.", "threshold_shift_of_all_cells_V": {"mean": -0.823, "standard_error": 0.069, "cells": 125, "mean_from_the_stack_with_no_layer": -0.55}, "r2SCAN": {"vacuum_step_hafnia_less_silica_eV": -0.023, "slab_gap_eV": 1.38, "highest_filled_state_shares": {"Si": 0.02, "O": 0.4, "Hf": 0.07, "Po": 0.51, "Ti": 0.0}, "lowest_empty_state_shares": {"Si": 0.01, "O": 0.47, "Hf": 0.07, "Po": 0.43, "Ti": 0.01}, "threshold_shift_V": -1.396, "largest_force_left_eV_per_angstrom": 1.394, "dopants": {"Po": {"effective_coordination_number": 3.28, "oxygen_bond_angstrom": 2.088, "share_of_its_oxygens_on_Si": 0.08, "share_of_its_oxygens_on_Hf": 0.92}, "Ti": {"effective_coordination_number": 4.23, "oxygen_bond_angstrom": 1.857, "share_of_its_oxygens_on_Si": 0.31, "share_of_its_oxygens_on_Hf": 0.69}}, "Si_O_Si_bridges": 41, "oxygens_on_one_Si": 14, "O_O_bonds": 1}, "structure_from_the_learned_potentials": {"cell_angstrom": [10.5, 10.5, 29.0], "elements": "Si O O Si Si Si Si O O Si Si O Si O O O O O O Si O O Si O O O O Si O Si O Si O O O O O O Si O O O Si O Si O Si Si O Si O Si Si O O Si O O O O O O O Si O Si O O O O O O O O O Hf Hf Hf O O O Hf O Hf O Hf O Hf Hf Hf O O O Hf O O Hf Hf O O Hf Hf O O O Hf O O Hf O O Hf O O O O O Hf Hf O O Hf O O Hf O O Hf Hf O O O O O O O O O O O Hf O O O O O O Po Ti Ti O O Ti Po Po Po O O O O O Ti O O O O O O", "tags": "000110000011010101110110011001011111011101001111100011011110010010101010121212222212222122112112112121211122111211212122112212222111211211211122111111111111111111111111", "positions_angstrom": [[0.76, 0.581, 5.795], [4.452, 4.374, 7.961], [8.65, 3.185, 6.684], [3.328, 3.482, 12.056], [9.954, 4.387, 10.424], [4.683, 7.5, 6.494], [5.706, 1.906, 5.888], [0.191, 9.733, 6.502], [2.17, 0.05, 5.143], [8.631, 1.666, 6.095], [6.933, 7.005, 10.835], [7.103, 6.977, 9.227], [9.533, 9.768, 7.644], [2.584, 7.81, 18.237], [4.379, 6.017, 5.882], [9.815, 3.086, 13.23], [1.183, 1.844, 6.72], [1.807, 10.441, 10.437], [0.182, 2.992, 10.868], [7.011, 1.439, 11.152], [5.341, 3.475, 5.623], [5.782, 10.129, 9.258], [7.095, 4.219, 11.696], [3.704, 10.429, 7.398], [3.813, 7.754, 7.85], [3.706, 7.725, 10.364], [0.154, 5.829, 10.789], [9.352, 4.511, 7.288], [2.787, 3.875, 5.984], [0.859, 2.104, 16.157], [4.206, 8.718, 5.504], [10.04, 2.015, 12.029], [10.106, 9.963, 9.142], [8.616, 1.412, 11.454], [6.558, 2.966, 10.807], [6.275, 1.077, 12.568], [7.197, 1.58, 5.345], [5.926, 8.107, 11.629], [3.231, 4.342, 9.059], [6.303, 5.603, 11.382], [8.646, 0.603, 7.337], [3.712, 3.964, 10.546], [1.56, 3.396, 6.932], [2.054, 3.38, 8.477], [2.87, 7.352, 9.051], [0.24, 8.469, 11.246], [10.055, 7.056, 11.667], [3.147, 0.66, 10.954], [1.515, 8.216, 8.985], [7.62, 7.162, 7.643], [9.89, 1.242, 5.102], [4.726, 0.668, 8.428], [4.26, 8.368, 11.701], [2.836, 1.905, 11.944], [8.622, 8.436, 7.64], [0.804, 9.289, 9.953], [8.599, 4.527, 11.27], [3.921, 1.297, 9.678], [4.792, 1.689, 15.223], [9.582, 4.357, 8.884], [0.354, 4.46, 6.653], [8.422, 7.312, 11.503], [4.675, 0.869, 5.168], [4.265, 4.461, 6.337], [6.895, 0.388, 9.874], [3.661, 10.243, 5.772], [2.524, 5.798, 9.077], [8.454, 5.859, 7.059], [0.046, 6.86, 13.216], [5.608, 1.663, 7.505], [4.604, 3.436, 13.066], [6.298, 7.531, 6.756], [10.225, 5.095, 20.339], [6.532, 1.602, 23.896], [7.149, 8.597, 19.44], [5.094, 1.601, 22.37], [5.938, 6.969, 19.663], [10.349, 5.096, 22.366], [6.206, 10.35, 22.083], [8.976, 5.095, 23.834], [3.68, 6.856, 21.891], [10.344, 1.6, 22.367], [4.281, 10.091, 17.941], [5.091, 8.602, 22.376], [3.678, 10.354, 21.888], [7.679, 10.349, 23.468], [8.938, 3.34, 21.883], [4.358, 3.322, 19.638], [7.682, 6.848, 23.468], [7.682, 3.345, 23.466], [3.386, 9.935, 14.753], [7.424, 2.172, 15.129], [3.72, 8.606, 23.848], [2.107, 6.246, 13.631], [1.942, 3.014, 15.371], [8.932, 6.85, 21.884], [10.056, 10.435, 19.49], [9.582, 6.732, 19.366], [1.28, 8.601, 23.895], [9.006, 3.532, 18.492], [2.429, 6.85, 23.473], [6.163, 10.32, 19.261], [6.215, 3.349, 22.075], [5.012, 8.093, 15.752], [1.151, 0.511, 15.829], [0.625, 3.606, 19.225], [0.965, 3.348, 22.075], [6.537, 5.097, 23.896], [4.951, 10.127, 16.011], [1.166, 6.759, 15.513], [9.144, 7.109, 17.319], [2.431, 3.348, 23.469], [6.652, 0.217, 17.271], [1.581, 10.231, 19.264], [0.958, 6.85, 22.082], [4.731, 8.686, 20.105], [0.956, 10.351, 22.082], [8.352, 0.506, 16.181], [2.427, 10.352, 23.472], [8.972, 8.6, 23.838], [0.614, 5.652, 18.194], [8.082, 2.754, 20.018], [3.722, 1.601, 23.844], [3.687, 3.347, 21.887], [3.765, 3.555, 16.126], [6.207, 6.851, 22.084], [1.285, 5.098, 23.895], [10.343, 8.601, 22.368], [5.098, 5.098, 22.371], [10.135, 8.505, 20.116], [7.743, 5.861, 19.47], [10.21, 1.889, 20.204], [8.928, 10.351, 21.881], [4.166, 2.679, 17.744], [3.449, 7.578, 12.892], [6.532, 8.6, 23.898], [3.53, 5.619, 14.863], [9.485, 10.427, 17.64], [1.279, 1.604, 23.897], [5.83, 6.333, 17.784], [9.573, 6.948, 15.446], [3.97, 9.971, 11.748], [3.726, 5.099, 23.84], [8.972, 1.595, 23.841], [0.955, 2.374, 17.704], [9.748, 2.19, 15.736], [6.778, 10.078, 14.887], [5.456, 6.367, 14.806], [8.732, 3.416, 14.58], [3.085, 9.292, 19.129], [0.309, 0.742, 12.637], [7.878, 0.857, 19.648], [1.986, 6.365, 17.285], [1.489, 10.088, 14.095], [7.3, 4.847, 17.623], [7.875, 9.21, 13.432], [9.342, 9.534, 14.892], [2.254, 4.567, 12.634], [9.036, 5.054, 15.296], [7.819, 7.395, 14.356], [7.172, 3.828, 13.283], [5.872, 2.332, 13.935], [3.136, 5.074, 17.311], [5.051, 5.177, 20.26], [2.454, 3.706, 19.665], [6.48, 3.455, 18.889], [5.686, 4.457, 15.75], [5.181, 1.515, 20.217]]}, "structure_after_r2SCAN": {"cell_angstrom": [10.5, 10.5, 29.0], "elements": "Si O O Si Si Si Si O O Si Si O Si O O O O O O Si O O Si O O O O Si O Si O Si O O O O O O Si O O O Si O Si O Si Si O Si O Si Si O O Si O O O O O O O Si O Si O O O O O O O O O Hf Hf Hf O O O Hf O Hf O Hf O Hf Hf Hf O O O Hf O O Hf Hf O O Hf Hf O O O Hf O O Hf O O Hf O O O O O Hf Hf O O Hf O O Hf O O Hf Hf O O O O O O O O O O O Hf O O O O O O Po Ti Ti O O Ti Po Po Po O O O O O Ti O O O O O O", "tags": "000110000011010101110110011001011111011101001111100011011110010010101010121212222212222122112112112121211122111211212122112212222111211211211122111111111111111111111111", "positions_angstrom": [[0.76, 0.581, 5.795], [4.452, 4.374, 7.961], [8.65, 3.185, 6.684], [3.244, 3.622, 12.082], [9.92, 4.249, 10.432], [4.683, 7.5, 6.494], [5.706, 1.906, 5.888], [0.191, 9.733, 6.502], [2.17, 0.05, 5.143], [8.631, 1.666, 6.095], [6.96, 6.995, 10.798], [7.086, 6.926, 9.186], [9.533, 9.768, 7.644], [2.673, 7.477, 18.125], [4.379, 6.017, 5.882], [9.753, 2.948, 13.132], [1.183, 1.844, 6.72], [1.778, 10.448, 10.518], [0.081, 2.808, 10.816], [6.794, 1.507, 11.11], [5.341, 3.475, 5.623], [5.732, 10.096, 9.221], [7.028, 4.209, 11.663], [3.704, 10.429, 7.398], [3.813, 7.754, 7.85], [3.65, 7.751, 10.372], [0.16, 5.669, 10.792], [9.352, 4.511, 7.288], [2.787, 3.875, 5.984], [0.801, 1.725, 15.886], [4.206, 8.718, 5.504], [9.849, 1.81, 11.95], [10.103, 9.96, 9.145], [8.386, 1.532, 11.283], [6.356, 3.043, 10.745], [6.095, 1.192, 12.532], [7.197, 1.58, 5.345], [6.004, 8.177, 11.481], [3.211, 4.38, 9.055], [6.299, 5.646, 11.415], [8.646, 0.603, 7.337], [3.662, 4.092, 10.563], [1.56, 3.396, 6.932], [2.054, 3.38, 8.477], [2.85, 7.382, 9.042], [0.325, 8.31, 11.156], [10.078, 6.939, 11.608], [3.119, 0.732, 10.978], [1.542, 8.302, 8.904], [7.62, 7.162, 7.643], [9.89, 1.242, 5.102], [4.726, 0.668, 8.428], [4.352, 8.414, 11.643], [2.771, 2.05, 11.847], [8.622, 8.436, 7.64], [0.812, 9.288, 9.957], [8.529, 4.465, 11.201], [3.908, 1.307, 9.662], [4.684, 1.486, 15.096], [9.582, 4.357, 8.884], [0.354, 4.46, 6.653], [8.475, 7.281, 11.376], [4.675, 0.869, 5.168], [4.265, 4.461, 6.337], [6.782, 0.375, 9.867], [3.661, 10.243, 5.772], [2.487, 5.831, 8.997], [8.454, 5.859, 7.059], [-0.038, 6.758, 13.174], [5.608, 1.663, 7.505], [4.463, 3.521, 13.148], [6.298, 7.531, 6.756], [9.91, 4.573, 20.114], [6.414, 1.17, 23.685], [7.052, 8.132, 19.199], [4.976, 1.169, 22.159], [5.78, 6.535, 19.292], [10.231, 4.665, 22.155], [6.088, 9.918, 21.872], [8.858, 4.664, 23.623], [3.562, 6.425, 21.679], [10.226, 1.169, 22.156], [4.325, 9.817, 17.916], [4.973, 8.171, 22.164], [3.56, 9.922, 21.676], [7.561, 9.918, 23.257], [8.82, 2.909, 21.671], [4.231, 2.897, 19.48], [7.564, 6.417, 23.257], [7.564, 2.914, 23.255], [3.376, 9.52, 15.05], [7.342, 2.125, 15.146], [3.602, 8.174, 23.637], [2.111, 6.52, 13.659], [1.85, 2.673, 15.09], [8.814, 6.419, 21.672], [10.081, 10.063, 19.353], [9.382, 6.36, 19.222], [1.162, 8.17, 23.684], [8.918, 3.094, 18.11], [2.311, 6.419, 23.261], [6.146, 9.949, 19.166], [6.097, 2.918, 21.864], [5.391, 7.991, 15.921], [0.948, 0.152, 15.534], [0.585, 3.301, 18.925], [0.847, 2.917, 21.864], [6.419, 4.665, 23.684], [4.964, 9.956, 15.943], [1.014, 6.592, 15.509], [9.039, 6.865, 17.228], [2.313, 2.917, 23.258], [6.693, 0.035, 17.232], [1.561, 9.889, 19.104], [0.84, 6.419, 21.871], [4.677, 8.247, 19.958], [0.838, 9.92, 21.87], [8.328, 0.329, 16.106], [2.309, 9.92, 23.261], [8.854, 8.169, 23.627], [0.502, 5.418, 18.149], [8.104, 2.428, 19.79], [3.604, 1.17, 23.633], [3.569, 2.916, 21.675], [3.574, 3.183, 16.014], [6.089, 6.42, 21.873], [1.167, 4.666, 23.684], [10.225, 8.17, 22.157], [4.98, 4.666, 22.16], [10.054, 8.11, 19.931], [7.551, 5.408, 19.154], [10.161, 1.553, 19.961], [8.81, 9.92, 21.67], [3.977, 2.277, 17.611], [3.739, 7.596, 12.903], [6.414, 8.168, 23.687], [3.469, 5.854, 14.97], [9.46, 10.214, 17.55], [1.161, 1.172, 23.685], [5.71, 5.857, 17.356], [9.455, 6.89, 15.343], [4.018, 10.02, 11.684], [3.608, 4.668, 23.629], [8.854, 1.164, 23.63], [0.998, 2.088, 17.433], [9.676, 1.968, 15.585], [6.768, 10.059, 14.67], [5.432, 6.162, 15.066], [8.693, 3.286, 14.49], [3.103, 8.984, 19.009], [-0.237, 0.4, 12.578], [7.784, 0.54, 19.61], [1.865, 6.112, 17.181], [1.777, 9.962, 13.783], [7.194, 4.248, 17.374], [7.983, 9.078, 13.399], [9.172, 9.085, 15.046], [2.259, 4.805, 12.661], [8.884, 4.944, 15.21], [7.689, 7.211, 14.1], [7.123, 3.791, 13.236], [5.77, 2.378, 13.983], [2.876, 4.706, 17.152], [4.953, 4.779, 20.005], [2.356, 3.478, 19.526], [6.38, 2.976, 18.715], [5.471, 3.99, 15.589], [5.001, 1.067, 20.038]]}, "run_times": ["melt and quench of 2 cells with the learned potential PET-MAD, 64 runs (168 atoms): 2,137 to 4,847 s each on 4 vCPUs (AMD EPYC, Intel Xeon).", "r²SCAN relaxation, 127 runs (168 atoms): 443 to 2,405 s each on 16 vCPUs (AMD EPYC, Intel Xeon).", "HSE06 single point, 4 runs (168 atoms): 873 to 1,854 s each on 16 vCPUs (AMD EPYC, Intel Xeon)."]}